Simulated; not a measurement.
{"formula": "YNbAl", "space_group": "P4/nmm", "property": "plasma frequency and Fermi velocity", "method": {"name": "r²SCAN", "program": "The DFT code and BoltzTraP2 26.3.1", "known_error": "In our tests on 28 metals, its plasma frequencies missed the measured ones by 13% in the median and were mostly too high, most of all in the magnets Fe and FeSn, at 1.7 and 2.6 times the measured."}, "notes": ["BoltzTraP2 interpolated the bands from 354 irreducible k-points. The sums over the Fermi surface are at 300 K, without spin–orbit coupling. The plasma frequency is Drude's, unscreened. All electrons are taken to have one mean free path λ, which isn't calculated. Correlations that make electrons heavier are left out."], "structure": {"origin_choice": 2, "cell": {"a": 4.095, "c": 8.141}, "sites": [["Y", "2c", 0.25, 0.25, 0.3413], ["Nb", "2a", 0.75, 0.25, 0], ["Al", "2c", 0.25, 0.25, 0.7606]], "relaxed_in": "r²SCAN", "starting_structure": "a calculated one from the Alexandria database"}, "values": {"plasma_frequency_eV": 3.68, "rms_fermi_velocity_1e5_m_per_s": 4.66, "resistivity_times_mean_free_path_1e-16_ohm_m2": 18.6, "lowest_plasma_frequency_eV": 1.96, "highest_plasma_frequency_eV": 4.28, "resistivity_times_mean_free_path_along_best_axis_1e-16_ohm_m2": 14.2, "resistivity_times_mean_free_path_along_worst_axis_1e-16_ohm_m2": 47.9}, "ground_state": {"method": "r²SCAN", "program": "dft", "energy_above_hull_meV_per_atom": 74, "magnetic_order": "none"}, "notes_on_the_results": {"notes": ["The plasma frequency is 4.28 eV in the ab plane and 1.96 along c, with a root mean square of 3.68. On their own k-mesh, these sums have 0.54 states per eV and atom at the Fermi level.", "The resistivity times λ is 14.2 × 10⁻¹⁶ Ω m² in the ab plane and 47.9 along c, with a harmonic mean of 18.6."]}, "run_times": {"this_property": ["r²SCAN single point with band energies, 2 runs (6 atoms, 384 k-points): 13 s (bands at 65 k-points) and 14 s (bands at 160 k-points) on 4 vCPUs (AMD EPYC).", "r²SCAN single point with band energies, 3 runs (6 atoms, 384 k-points): from 6 s (bands at 320 k-points) to 9 s (bands at 354 k-points) on 16 vCPUs (AMD EPYC), summing to 22 s.", "BoltzTraP2, band interpolation and Boltzmann transport, 3 runs (6 atoms, 6 bands): from 5 s (65 irreducible k-points) to 7 s (354 irreducible k-points) on 4 vCPUs (AMD EPYC), summing to 17 s.", "Together these used 8.8 vCPU-minutes."]}}